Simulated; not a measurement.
{"film": "amorphous InGaZnO₄", "defect": "one F in place of an O", "series": "F atoms in place of O in amorphous InGaZnO₄, from site to site", "method": "Plane-wave PAW DFT in our DFT code, at the one k-point (¼, ¼, ¼) and at the film's own fixed lattice. r²SCAN found the structures, with the middle of a smooth cutoff at 330 eV in the searches and then at 540 eV. HSE06, DD-PBE0 and HISS are single points at those structures, at 510 eV. DD-PBE0 has 1/ε∞ = 0.276 of exact exchange, by the film's calculated ε∞, and HISS is a double range-separated hybrid. An even number of electrons was relaxed without spin, and then tested for a lower magnetic state in r²SCAN, but not in the hybrids. \"HSE06, relaxed\" is no single point, but has each structure converged again in HSE06. At each charge DFT relaxed starting structures about the site. Where a first round of those gave a form of the wanted sort, with an even number of electrons, a learned potential proposed more. The lowest form of that sort was taken, which needn't be the lowest in the cell. Where hops were searched, it then settled, step by step, into any lower minimum that it reaches with its charge kept, either over less than 0.2 eV or, if that minimum is no hop away, by a way no higher than its lowest hop. The film wasn't annealed about it. At +1 it's the ion F⁻ at the chosen O's site, or within 2.5 Å of it. At −1, r²SCAN searched for a form that traps two further electrons on metals, of which one lies within 4.2 Å of that site or of the ion. Where there is none, or the level (+1/−1) lies over the conduction edge, it's a shallow donor as far as this search shows, and any such trap is at most metastable. Its starts had the ion at or beside its site, so that form and level are for an ion that has had no time to diffuse away. Parting into a neutral vacancy and a distant ion is often lower, and is estimated apart, where both were calculated. That adds the vacancy's formation energy to that of the added ion that is its cell's lowest in r²SCAN, with no interaction or barrier. Charge 0 wasn't searched, since all three traps of one electron that we tested gave it to the band in a larger cell. A formation energy has the Fermi level at the same method's conduction edge, counts F from ½F₂ and O from ½O₂ at rest, and has Kumagai and Oba's correction for a charge's images. A level (q/q′) is the Fermi level at which those charges' lowest forms tie. Unless they say otherwise, levels are counted from the same method's conduction edge in the perfect cell, with its atoms at rest, so a positive one is in the band. The valence edge is that cell's highest filled level, and a level under it means that the holes would rather be in the band. Two charges' forms may lie at different places, and what is calculated from both then includes the energy of that move. The edges are from a 2×2×2 mesh through Γ. Electrons that spread over more than a quarter of the atoms are the band's, and give no value. Atoms' charges and spins, lengths and harmonic wavenumbers are r²SCAN's, the last with all but the defect's own atoms held. A free energy adds the ideal gases, those atoms' modes and an O₂'s spin states, less the chosen O's three modes for each O of the film that those atoms include or replace, and no other change in the film's vibrations or edges. To see whether the glass itself had relaxed, each of r²SCAN's forms was undone and relaxed, which can miss a gain. A form one hop away wasn't, and may include one. It's the end of a hop that was recorded, and others may end lower. In, Ga and Zn count as bonded to O, F or N within 2.65, 2.35 and 2.5 Å, and to Cl within 0.35 more. Two anions are bonded within 2.1 Å, or 2.3 with Cl. A metal's count of O leaves out an added O₂. Its bond to O is broken or made if it passes that length by 0.15 Å on both sides. Coordinates are in Å from the middle of the defect's anions, or from the O that has most of a lone hole, as are a form's distances to the chosen site and to other forms. The film's change leaves out any atom that is added or taken out, with its bonds.", "film's_making": "The film is modelled by 8 cubic, periodic and stoichiometric cells of 168 atoms, with no surface and no hydrogen of their own. A learned potential cooled each from a melt, at 10 K/ps from 1,900 to 700 K, at no pressure. r²SCAN relaxed the cells to zero pressure, though a cube keeps a shear stress of about 1 GPa, and aged them: it put a vacancy (neutral, and +2) or a proton at each O, or a hydride beside each metal atom, relaxed, undid that and relaxed again, and kept any form that was over 0.04 eV lower with no O–O or metal–metal bond. A wider search can still find lower ones. A sputtered or ALD film isn't made so, and its structure may differ.", "known_errors": "At 30 sites of ten such defects in three compositions, r²SCAN's search was repeated with up to twice the starts and other random shakes. Of their 55 forms, 51 kept their energy within 0.05 eV. The other four differed by 0.3 to 0.5 eV (20 to 35% of r²SCAN's mean gap), two each way, so a search can miss a lower form. The two that fell were among the five traps beside F or Cl, so the level (+1/−1) may well be too high, there by 0.15 eV. In cells four times as large, relaxed again in r²SCAN at the lower cutoff and with no new search, 55 formation energies moved by 0.13 eV, and 39 levels by 0.12 (root mean squares; both about 9% of that gap). Those of charged added O, of two holes and of two trapped electrons moved by up to 0.5. At the same structures, 16 r²SCAN levels differed in VASP by 0.04 eV, and 47 formation energies by 0.08 (root mean squares; 3 and 6% of that gap). From each method's conduction edge, 27 two-electron levels of added O, and of N, F or Cl in an O's place, lay on average 0.60 eV higher in r²SCAN than in the RPA with G₀W₀'s edge, and 0.42 higher in HSE06 (20 and 14% of G₀W₀'s gap). DD-PBE0's and HISS's differed from the RPA's by 2 and 4% of it (root mean squares).", "lab_check": "No energy or level of this defect in an amorphous film was compared with a measurement, so those and their trends with composition are unchecked. In crystals, the enthalpies of making ZnF₂ and GaF₃ from their metals' oxides and F₂, with O₂ given off, were compared with measured ones, at 298 K and with r²SCAN's harmonic modes. HSE06's were 2.5% off (0.05 eV for each F; a root mean square), within our bar of 0.2 eV, r²SCAN's and DD-PBE0's 3%, and HISS's 6%. In crystalline In₂O₃ and ZnO, r²SCAN's search found no form that traps further electrons. That agrees with measured films of In₂O₃ and (Mg,Zn)O, in which F is a shallow donor, though most of their F gives no carrier. HSE06's gap of amorphous InGaZnO₄ is 21% under measured ones, and DD-PBE0's and HISS's are 8 to 9% over.", "cell": {"atoms": "In24 Ga24 Zn24 O96", "side_Å": 12.85, "film's_density_g/cm³": 5.84}, "site": "cell 7, site 140 (In2Ga), an O that was chosen at random, apart from its cell's others", "that_O_in_the_perfect_film": {"its_metals_(and_how_many_O_each_has)": "Ga at 1.82 Å (4 O), In at 2.10 Å (4 O), In at 2.11 Å (6 O)", "Bader_charge_e": -1.29, "electron's_potential_energy_over_the_mean_at_O_eV": 0.31, "atoms_within_3.5_Å_of_it_xyz": "O 0.00 0.00 0.00; Ga 1.67 -0.50 0.54; In -0.77 1.47 -1.29; In -1.28 -1.18 1.19; O 1.02 -1.90 1.67; O -2.08 2.13 0.19; O -1.85 -2.29 -0.55; O 2.85 -0.96 -0.80; O 2.70 0.64 1.54; O 1.31 2.86 0.66; O 0.94 2.35 -2.02; O -1.34 0.38 -2.95; O -1.05 -0.43 3.12"}, "cell's_gap_eV": {"r²SCAN": 1.25, "HSE06": 2.35, "DD-PBE0": 3.3, "HISS": 3.25, "HSE06, relaxed": 2.42}, "calculated_static_permittivity_in_the_correction": 13.1, "charges": [{"charge": "+1", "starting_structures": "25", "it_is": "a fluoride ion", "its_anions": [{"atom": "F", "its_metals_(and_how_many_O_each_has)": "Ga at 1.87 Å (3 O), In at 2.22 Å (5 O)", "Bader_charge_e": -0.77}], "from_the_chosen_site_Å": 0.1, "film's_change": {"furthest_move": "In by 0.84 Å", "move_over_0.5_Å": "1 In", "bonds_made": "2 In–O"}, "atoms_within_3.5_Å_xyz": "F 0.00 0.00 0.00; Ga 1.68 -0.60 0.54; In -1.38 -1.28 1.18; O 0.88 -1.95 1.55; In -1.21 2.07 -1.77; O -2.14 2.12 0.11; O -1.88 -2.29 -0.59; O 2.78 -1.00 -0.85; O 2.62 0.59 1.53; O 1.28 2.81 0.63; O 0.84 2.25 -2.08; O -1.11 -0.46 3.05; O -1.47 0.43 -3.01", "its_own_atoms'_wavenumbers_cm⁻¹": [437, 306, 162], "formation_energy_eV": {"r²SCAN": -1.38, "HSE06": -1.17, "DD-PBE0": -0.78, "HISS": -0.8, "HSE06, relaxed": -1.13}, "of_which_the_images'_correction_in_r²SCAN_eV": 0.11, "to_add_for_a_free_energy_eV": {"against": "1 bar of F₂ and 0.2 bar of O₂", "100 °C": -0.06, "400 °C": -0.11}}, {"charge": "−1", "starting_structures": "43, of which 30 shared their charge with a band, or had no bond to hold it", "it_is": "a fluoride ion, with two electrons trapped near it", "its_anions": [{"atom": "F", "its_metals_(and_how_many_O_each_has)": "Ga at 2.03 Å (4 O), In at 2.11 Å (5 O)", "Bader_charge_e": -0.77}], "trapped_electrons": {"of_the_highest_filled_level": "Zn with 3 O has 15% (and gains 0.33 e), In with 4 O has 14% (and gains 0.54 e), In with 5 O has 9% (and gains 0.26 e)", "closest_of_those_metals": "Zn–In at 2.82 Å, against 3.30 in the perfect film"}, "from_the_chosen_site_Å": 0.45, "film's_change": {"furthest_move": "O by 2.82 Å", "move_over_0.5_Å": "1 O, 2 Ga and 2 In", "bonds_broken": "2 In–O, 1 Ga–O and 2 Zn–O", "bonds_made": "3 In–O and 4 Ga–O"}, "atoms_within_3.5_Å_xyz": "F 0.00 0.00 0.00; Ga 1.72 -0.86 0.65; In -1.53 -1.05 0.99; O 0.49 -1.89 1.65; O 2.43 -0.85 -1.10; O 2.40 0.75 1.32; O -2.01 -2.06 -0.81; O -1.45 -0.16 2.86; O 1.06 3.07 0.38; O -2.32 2.35 -0.16; In -1.40 2.37 -2.04; O 0.64 2.52 -2.34", "its_own_atoms'_wavenumbers_cm⁻¹": [394, 292, 164], "trapped_electrons'_Kohn–Sham_level_from_the_conduction_edge_eV": {"r²SCAN": -0.35, "HSE06": -0.91, "DD-PBE0": -1.75, "HISS": -1.38, "HSE06, relaxed": -0.98}, "formation_energy_eV": {"r²SCAN": 0.71, "HSE06": 0.55, "DD-PBE0": 0.18, "HISS": 0.51, "HSE06, relaxed": 0.52}, "of_which_the_images'_correction_in_r²SCAN_eV": 0.11, "to_add_for_a_free_energy_eV": {"against": "1 bar of F₂ and 0.2 bar of O₂", "100 °C": -0.07}}], "between_the_charges'_forms_in_r²SCAN_Å": {"+1 and −1": 0.4}, "levels_from_the_conduction_edge_eV": {"(+1/−1)": {"r²SCAN": 1.04, "HSE06": 0.86, "DD-PBE0": 0.48, "HISS": 0.65, "HSE06, relaxed": 0.82}}, "stablest_of_these_charges_at_the_conduction_edge,_before_any_hop": {"r²SCAN": "+1", "HSE06": "+1", "DD-PBE0": "+1", "HISS": "+1", "HSE06, relaxed": "+1"}, "those_methods_agree_on_it": true, "formation_energy_of_this_site's_bare_vacancy,_before_any_settling_elsewhere,_by_charge_eV": {"+2": {"r²SCAN": 3.46, "HSE06": 3.79, "DD-PBE0": 4.64, "HISS": 4.94, "HSE06, relaxed": 3.88}, "0": {"r²SCAN": 3.72, "HSE06": 3.52, "DD-PBE0": 3.58, "HISS": 3.92, "HSE06, relaxed": 3.53}}, "energy_of_filling_it_from_½F₂,_with_electrons_at_the_conduction_edge_eV": {"from charge 0 to +1": {"r²SCAN": -5.09, "HSE06": -4.69, "DD-PBE0": -4.35, "HISS": -4.71, "HSE06, relaxed": -4.65}, "from charge +2 to +1": {"r²SCAN": -4.84, "HSE06": -4.96, "DD-PBE0": -5.42, "HISS": -5.74, "HSE06, relaxed": -5.01}}, "if_it_parts_into_that_vacancy_and_a_distant_ion": {"added_ions_compared_in_this_cell": 4, "formation_energy_of_the_lowest_at_−1_eV": {"r²SCAN": -3.42, "HSE06": -3.5, "DD-PBE0": -3.97, "HISS": -4.26, "HSE06, relaxed": -3.51}, "its_sum_with_the_neutral_vacancy's_eV": {"r²SCAN": 0.3, "HSE06": 0.02, "DD-PBE0": -0.4, "HISS": -0.35, "HSE06, relaxed": 0.02}, "that_sum_over_the_searched_form_at_−1_eV": {"r²SCAN": -0.41, "HSE06": -0.52, "DD-PBE0": -0.57, "HISS": -0.86, "HSE06, relaxed": -0.5}, "level_(+1/−1)_with_that_sum,_from_the_conduction_edge_eV": {"r²SCAN": 0.84, "HSE06": 0.6, "DD-PBE0": 0.19, "HISS": 0.22, "HSE06, relaxed": 0.57}}, "notes": ["At charge −1, in r²SCAN, the highest filled level lies within 0.55 eV of the conduction edge, so in a larger cell the band may take its electrons.", "At charge −1, the film doesn't go back once the defect is undone, but in r²SCAN stays 0.42 eV over where it began.", "In r²SCAN, HSE06, DD-PBE0, HISS and relaxed HSE06 it's a shallow donor here, unless the ion can leave its site behind, and this form at −1 is at most metastable."], "note_on_the_runs": "A run of rough relaxations has up to four, with the time of all and the steps of the longest.", "run_times": ["rough r²SCAN relaxations of a search, in our DFT code, 29 runs (168 atoms): 105 to 3,297 s each on 4 vCPUs (AMD EPYC, Intel Xeon).", "relaxations with a learned potential, and not DFT (168 atoms): 6 s on one shared H100.", "r²SCAN relaxation and single point, in our DFT code, 3 runs (168 atoms): 263 to 438 s each on 8 vCPUs (AMD EPYC, Intel Xeon).", "single points in HSE06, DD-PBE0, HISS, with the search for lower states, in our DFT code, 2 runs (168 atoms): 41 to 44 s each on one H100.", "HSE06 relaxation and single point, in our DFT code, 2 runs (168 atoms): 29 to 33 s each on one H100.", "r²SCAN force constants by finite differences, in our DFT code, 3 runs (168 atoms): 180 to 237 s each on 8 vCPUs (AMD EPYC).", "the molecule F₂ in each method, with its modes, in our DFT code (2 atoms): 120 s on 8 vCPUs (AMD EPYC).", "the molecule O₂ in each method, in our DFT code (2 atoms): 231 s on 8 vCPUs (AMD EPYC).", "rough r²SCAN relaxations of a search, in our DFT code (168 atoms): 43 s on 8 vCPUs (AMD EPYC).", "r²SCAN relaxation and single point, in our DFT code (168 atoms): 13 s on one H200.", "single points in HSE06, DD-PBE0, HISS, with the search for lower states, in our DFT code (168 atoms): 38 s on one H200.", "HSE06 relaxation and single point, in our DFT code (168 atoms): 26 s on one H200.", "single points in r²SCAN, HSE06, DD-PBE0, HISS, with the search for lower states, in our DFT code (168 atoms): 134 s on one H200.", "single points in HSE06, with the search for lower states, in our DFT code (168 atoms): 43 s on one H200."]}